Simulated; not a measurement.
{"formula": "Ba(SCN)Cl·H2O", "space_group": "Pnma", "property": "band gap under pressure", "method": {"name": "r²SCAN+rVV10, from cells of slightly less and more volume with the shape and atoms relaxed, at 0 K", "program": "dft", "known_error": "In our tests of r²SCAN on nine mostly stiff crystals without moments, the gap's dE/d ln V was on average 1.0 eV from the measured one and its dE/dP 7 meV per GPa, though a soft crystal's error per GPa can be many times that."}, "notes": ["Its molecules, chains or layers are only weakly bound to one another, so the modulus, and any slope per GPa, is rough.", "The remaining notes are on the crystal's structure and ground state.", "The gap in r²SCAN+rVV10 is typically 20 to 30% too narrow, by our tests."], "caution": "Some of these results are doubtful; see the notes after them.", "values": {"gap_slope_with_pressure_meV_per_GPa": -18.9, "gap_slope_with_log_volume_eV": 0.53, "least_direct_gap_slope_with_log_volume_eV": null, "hydrostatic_bulk_modulus_GPa": 28.2}, "structure": {"cell": {"a": 5.849, "b": 4.732, "c": 19.899}, "sites": [["Ba", "4c", 0.2392, 0.25, 0.0834], ["C", "4c", 0.1847, 0.25, 0.8528], ["O", "4c", 0.1654, 0.25, 0.2174], ["N", "4c", -0.0083, 0.25, 0.869], ["H", "8d", 0.1122, 0.0882, 0.2431], ["S", "4c", 0.4529, 0.25, 0.8298], ["Cl", "4c", 0.2389, 0.25, 0.4774]], "relaxed_in": "r²SCAN+rVV10", "starting_structure": "a calculated one from the Materials Project"}, "ground_state": {"method": "r²SCAN+rVV10", "program": "dft", "energy_above_hull_meV_per_atom": 105, "band_gap_eV": 5.29, "magnetic_order": "none"}, "notes_on_the_results": {"notes": ["With 2% less and more volume (steps of 0.02 in ln V), and the shape and atoms relaxed, the pressure changes by +0.59 and −0.54 GPa, which is a bulk modulus of 28.2 GPa. Each 1% of volume changes a by 0.18%, b by 0.24% and c by 0.58%.", "The r²SCAN+rVV10 gap changes by −11 meV when squeezed and by +10 meV when stretched, so dE/d ln V is 0.53 eV and dE/dP is −18.9 meV per GPa.", "The least direct gap changes by −35 meV when squeezed and by +18 meV when stretched. Those make no single slope. The squeezed side alone gives a dE/d ln V of 1.74 eV and the stretched side 0.90, and neither counts as a result.", "A slope of under 1 eV in the volume is within the method's error, so even its sign is unsure."]}, "run_times": {"this_property": ["r²SCAN+rVV10 relaxation in a fixed cell, 6 runs (32 atoms, 64 k-points): from 15 s (1 step) to 46 s (6 steps) on 16 vCPUs (AMD EPYC), summing to 3.1 min.", "r²SCAN+rVV10 single point with band energies, 3 runs (32 atoms, 16 k-points, bands at 39 k-points): 10 to 15 s each on 16 vCPUs (AMD EPYC), summing to 38 s.", "Together these used 61 vCPU-minutes."]}}